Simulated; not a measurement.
{"formula": "KScP2O7", "space_group": "P2_1/c", "property": "relaxed structure and formation energy", "method": {"name": "r²SCAN", "program": "dft", "known_error": "On oxides and halides in our tests, it missed measured formation enthalpies by 0.07 eV per atom and volumes by 1% on average. Its competing phases and elements may have used any of our builds. Put on one zero, their energies agreed within 0.13 meV per atom in nine of ten, but about one magnetic run in fifty ended in another state."}, "notes": ["A learned potential took the relaxation's first steps, and DFT finished it. No distortion of lower symmetry was looked for, except any that an order of spins or orbitals brings, so the crystal may be unstable against one.", "The hull is built from a list of measured and predicted phases of these elements, in the same method. Most of those were relaxed by a learned potential and then loosely by DFT, which in a few left the potential's cell as it was.", "In our tests the cohesive energies of 22 transition metals missed by 0.4 eV per atom on average, and a compound carries its elements' errors in proportion.", "A label such as P1 counts that element's sites, in the structure's order.", "The formation energy is relative to bcc K, hcp Sc (ferromagnetic in r²SCAN, unlike the real metal; the moments lower that metal by about 40 meV per Sc atom), black P (measured enthalpies usually start from red P or else from white P, which lies higher) and O₂ molecules.", "Our list of phases has no other structure of this formula, so none was compared.", "The gap in r²SCAN is typically 20 to 30% too narrow, by our tests."], "values": {"formation_energy_eV_per_atom": -2.874, "energy_above_hull_meV_per_atom": 0, "cohesive_energy_eV_per_atom": 5.74, "band_gap_eV": 5.61, "gap_is_direct": true, "least_direct_gap_eV": 5.61, "density_g_per_cm3": 2.74, "volume_Å3_per_atom": 14.22, "magnetic_order": "none", "dimensions_of_bonding": 3, "is_polar": false, "nearest_neighbours_Å": {"P–O": 1.5, "Sc–O": 2.04, "K–O": 2.76}, "neighbours": {"K": "10 O at 2.76 to 3.32 Å [1 more O at 3.67 Å]", "Sc": "6 O at 2.04 to 2.12 Å [ScO₆ octahedron, angles 85 to 100°]", "P1 and P2": "4 O at 1.50 to 1.62 Å", "O1 and O2": "1 P at 1.52 Å, 1 Sc at 2.10 to 2.12 Å (P–O–Sc 132 to 133°) and 2 K at 2.76 to 3.02 Å", "O3 and O4": "1 P at 1.50 to 1.51 Å, 1 Sc at 2.04 to 2.08 Å (P–O–Sc 162 to 163°) and 1 K at 3.26 to 3.31 Å", "O5": "2 P at 1.61 and 1.62 Å (125° apart) and 1 K at 3.32 Å", "O6": "1 P at 1.52 Å, 1 Sc at 2.09 Å (P–O–Sc 140°) and 2 K at 3.17 and 3.30 Å", "O7": "1 P at 1.52 Å, 1 Sc at 2.11 Å (P–O–Sc 128°) and 1 K at 2.83 Å"}, "shortest_distances_of_other_pairs_Å": {"K–P": 3.48, "K–Sc": 3.88}, "lowest_mixture_of_other_formulas": [{"formula": "ScPO4", "space_group": "I4_1/amd", "share_of_atoms": 0.545, "formation_energy_eV_per_atom": -3.164, "structure_is_from": "the Materials Project"}, {"formula": "KPO3", "space_group": "P2_1/c", "share_of_atoms": 0.455, "formation_energy_eV_per_atom": -2.45, "structure_is_from": "the Materials Project"}], "energy_above_that_mixture_meV_per_atom": -34}, "measured": ["Measured at an unlisted temperature: a = 7.463 Å, b = 10.390 Å, c = 8.375 Å and β = 106.49° (Redhammer and Tippelt, Acta Crystallographica E, 2020; COD 2243522). The relaxed volume is 0.5% larger. In the measured cell, the relaxed fractional coordinates put every atom within 0.04 Å of its measured place.", "Measured: volume 14.15 Å³/atom (293 K, diffraction)."], "structure": {"cell": {"a": 7.455, "b": 10.42, "c": 8.399, "beta": 106.5}, "sites": [["K", "4e", 0.1753, 0.177, 0.0584], ["Sc", "4e", 0.2344, 0.5986, 0.2585], ["P", "4e", 0.1332, 0.5982, 0.8251], ["P", "4e", 0.443, 0.6395, 0.6919], ["O", "4e", 0.0073, 0.0041, 0.2208], ["O", "4e", 0.0777, 0.7307, 0.7506], ["O", "4e", 0.1428, 0.5924, 0.0058], ["O", "4e", 0.325, 0.6112, 0.5166], ["O", "4e", 0.3406, 0.5668, 0.8125], ["O", "4e", 0.3632, 0.0809, 0.7678], ["O", "4e", 0.4547, 0.7193, 0.2401]], "relaxed_in": "r²SCAN", "before_relaxation": {"source": "a measured one from the Crystallography Open Database", "space_group": "P2_1/c", "cell": {"a": 7.463, "b": 10.39, "c": 8.375, "beta": 106.49}, "sites": [["K", "4e", 0.1788, 0.1783, 0.0588], ["Sc", "4e", 0.2347, 0.5995, 0.2574], ["P", "4e", 0.133, 0.5971, 0.8236], ["P", "4e", 0.4425, 0.6384, 0.6908], ["O", "4e", 0.0056, 0.0048, 0.2205], ["O", "4e", 0.0784, 0.7299, 0.7494], ["O", "4e", 0.1438, 0.5917, 0.0045], ["O", "4e", 0.3266, 0.6111, 0.5151], ["O", "4e", 0.3384, 0.565, 0.809], ["O", "4e", 0.3643, 0.0796, 0.7674], ["O", "4e", 0.4542, 0.7206, 0.2397]]}}, "notes_on_the_results": {"notes": ["Through its 6 O, Sc shares corners with 6 P. Through its 4 O, each P shares corners with 3 Sc and 1 P (P–O–P 125°). That count leaves out K.", "The relaxed crystal is itself among the listed phases, and the Materials Project or the COD lists a sample in its space group.", "No moments survive from a start with parallel spins.", "The band gap is direct, at the zone-boundary point k = (0.5, 0, 0). The conduction bands are as low at a point near k = (0.24, 0, 0.11), to within 0.01 eV. Here k is in the reciprocal axes of the conventional cell."]}, "run_times": {"relaxation_and_ground_state": ["The learned potential PET-MAD, first guess at the structure, which DFT may not use (44 atoms): 30 s on 4 vCPUs (AMD EPYC).", "r²SCAN single point, 2 runs (44 atoms): 19 s (60 k-points) and 23 s (20 k-points, spin-polarised) on 16 vCPUs.", "r²SCAN relaxation (44 atoms, 20 k-points, 5 steps): 16 s on 16 vCPUs (AMD EPYC).", "r²SCAN single point with band energies, 2 runs (44 atoms, 20 k-points): 20 s (bands at 26 k-points) and 34 s (bands at 69 k-points) on 16 vCPUs (AMD EPYC).", "Together these used 32 vCPU-minutes."]}}